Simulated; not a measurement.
{"formula": "Cr2CoNi6", "space_group": "Fmmm", "property": "Bader charges", "method": {"name": "r²SCAN, with Bader's analysis of the density", "program": "our DFT code", "known_error": "In our tests on over 100 crystals, our DFT code's and VASP's mean charges of an element differed by 0.01 e in the median, and by about 0.3 e at most, in perchlorates, where our DFT code's match a calculation with all the electrons."}, "notes": ["A Bader charge is not an oxidation state: in a salt it's usually smaller, and in an alloy it also counts how the atoms share the space.", "Our own script averages the atoms' charges, and gives any maximum of the density on a bond between two like atoms of a non-metal or metalloid to those atoms.", "Electrons between the atoms, as in an electride, count as an atom's unless the density has a maximum there.", "The remaining notes are on the crystal's structure and ground state.", "r²SCAN puts the magnetic metals Cr, Fe and Co too low in energy beside many of their compounds, so one that has been made can seem unstable, most of all where that element is among its competing phases.", "r²SCAN can give a metal moments that are too large, or that the real one lacks, and can choose the wrong order."], "caution": "The crystal's structure or ground state is in some doubt; see the notes after the results.", "structure": {"cell": {"a": 3.491, "b": 10.65, "c": 10.657}, "sites": [["Cr", "8h", 0, 0.3327, 0], ["Co", "4a", 0, 0, 0], ["Ni", "8i", 0, 0, 0.3328], ["Ni", "16m", 0, 0.1654, 0.169]], "relaxed_in": "r²SCAN", "starting_structure": "a calculated one from the Alexandria database"}, "values": {"mean_charges_e": {"Cr": 0.7, "Co": -0.02, "Ni": -0.23}, "mean_basin_volumes_Å3": {"Cr": 10.0, "Co": 11.1, "Ni": 11.3}}, "ground_state": {"method": "r²SCAN", "program": "our DFT code", "energy_above_hull_meV_per_atom": 74, "magnetic_order": "ferrimagnetic"}, "notes_on_the_results": {"notes": ["The remaining notes are on the crystal's structure and ground state.", "In its magnetic order, a distortion shifts atoms by up to 0.03 Å, which is averaged out in the structure that is given."]}, "run_times": {"this_property": ["Our DFT code, r²SCAN single point with Bader charges (9 atoms, 1,280 k-points, spin-polarised): 2.6 min on 16 vCPUs (AMD EPYC)."]}}